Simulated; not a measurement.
{"formula": "NiPd3", "space_group": "Pnnm", "property": "relaxed structure and formation energy", "method": {"name": "r²SCAN", "program": "dft", "known_error": "On magnetic metals in our tests, it missed measured formation enthalpies by 0.08 eV per atom and volumes by 2% on average. Its competing phases and elements may have used any of our builds. Put on one zero, their energies agreed within 0.13 meV per atom in nine of ten, but about one magnetic run in fifty ended in another state."}, "notes": ["A learned potential took the relaxation's first steps, and DFT finished it. No distortion of lower symmetry was looked for, except any that an order of spins or orbitals brings, so the crystal may be unstable against one.", "The hull is built from a list of measured and predicted phases of these elements, in the same method. Most of those were relaxed by a learned potential and then loosely by DFT, which in a few left the potential's cell as it was.", "In our tests the cohesive energies of 22 transition metals missed by 0.4 eV per atom on average, and a compound carries its elements' errors in proportion.", "The states at the Fermi level are averaged over about 0.1 eV.", "A label such as Pd1 counts that element's sites, in the structure's order.", "The formation energy is relative to ferromagnetic fcc Ni and fcc Pd (ferromagnetic in r²SCAN, unlike the real metal; the moments lower that metal by about 10 meV per Pd atom).", "r²SCAN can give a metal moments that are too large, or that the real one lacks, and can choose the wrong order."], "values": {"formation_energy_eV_per_atom": 0.01, "energy_above_hull_meV_per_atom": 33, "cohesive_energy_eV_per_atom": 4.23, "band_gap_eV": 0.0, "states_at_fermi_level_per_eV_per_atom": 0.72, "unenhanced_sommerfeld_coefficient_mJ_per_K2_per_mol_of_atoms": 1.71, "density_g_per_cm3": 11.09, "volume_Å3_per_atom": 14.15, "magnetic_order": "ferromagnetic", "kind_of_order_is_decided_in_this_method": true, "net_moment_μB_per_formula_unit": 2.02, "dimensions_of_bonding": 3, "is_polar": false, "nearest_neighbours_Å": {"Ni–Pd": 2.61}, "neighbours": {"Ni": "10 Pd (4 at 2.61, 4 at 2.70 and 2 at 2.85 Å) and 2 Ni at 2.74 Å [cuboctahedron]", "Pd1": "4 Ni at 2.70 Å and 8 Pd (2 at 2.71, 2 at 2.74 and 4 at 2.76 Å) [cuboctahedron]", "Pd2": "3 Ni (2 at 2.61 and 1 at 2.85 Å) and 9 Pd (5 at 2.71, 2 at 2.74 and 2 at 2.76 Å) [anticuboctahedron]"}, "lowest_mixture_of_other_formulas": [{"formula": "Ni2Pd5", "space_group": "I4/mmm", "share_of_atoms": 0.583, "formation_energy_eV_per_atom": -0.02, "structure_is_from": "our own calculations"}, {"formula": "NiPd4", "space_group": "I4/mmm", "share_of_atoms": 0.417, "formation_energy_eV_per_atom": -0.016, "structure_is_from": "Alexandria"}], "energy_above_that_mixture_meV_per_atom": 28}, "structure": {"cell": {"a": 4.66, "b": 8.851, "c": 2.745}, "sites": [["Ni", "2a", 0, 0, 0], ["Pd", "2c", 0, 0.5, 0], ["Pd", "4g", 0.3609, 0.2604, 0]], "relaxed_in": "r²SCAN", "before_relaxation": {"source": "a calculated one from the Alexandria database", "space_group": "Imm2", "cell": {"a": 2.772, "b": 8.986, "c": 4.67}, "sites": [["Ni", "2a", 0, 0, 0], ["Pd", "2b", 0, 0.5, 0.011], ["Pd", "4d", 0, 0.261, 0.6334]]}}, "notes_on_the_results": {"notes": ["The crystal's relaxation began in space group Imm2 with 4 atoms in the primitive cell, and didn't keep that symmetry.", "The crystal lies 33 meV per atom above another structure of this formula, one built by analogy with a form of NiPdPt₂, in space group P4/mmm. That structure has a formation energy of −0.023 eV per atom and 14.0 Å³ per atom, and is listed with 4 atoms in its primitive cell. On its own mesh of k-points, that structure's gap is zero in r²SCAN."]}, "run_times": {"relaxation_and_ground_state": ["The learned potential PET-OMat, first guess at the structure, which DFT may not use (4 atoms): 8 s on 4 vCPUs (AMD EPYC).", "r²SCAN single point, 10 runs: from 11 s (4 atoms, 160 k-points, spin-polarised) to 32 s (8 atoms, 480 k-points, spin-polarised, light settings) on 4 vCPUs, summing to 3.7 min.", "r²SCAN single point, 18 runs (spin-polarised): from 18 s (8 atoms, 512 k-points, light settings) to 5.4 min (16 atoms, 960 k-points) on 16 vCPUs, summing to 17 min.", "r²SCAN relaxation, 12 runs (spin-polarised): from 11 s (4 atoms, 648 k-points, 5 steps) to 2.8 min (16 atoms, 960 k-points, 4 steps) on 16 vCPUs, summing to 14 min.", "r²SCAN single point with band energies (8 atoms, 728 k-points, bands at 327 k-points, spin-polarised): 44 s on 16 vCPUs (AMD EPYC).", "Together these used 8.7 vCPU-hours."]}}